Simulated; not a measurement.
{"film": "Ru", "face": "Ru(0001)", "precursor": "RuO4", "co_reactants": ["CO"], "about": "A calculated cycle of thermal atomic layer deposition (ALD), in growth on one face of the film itself, so it says nothing of nucleation on another material. Its values are calculated, and use a measurement only where they say so. The precursor and the process may never have been tried, and volatility wasn't calculated. * marks an adsorbed species, (g) a gas and (s) a solid. Formulas show which atoms are joined, and no multiple bonds.", "caveat": "In rev-vdW-DF2's tests of this slab with Cl, CO and an adatom, a finer k-mesh than the energies' moved an energy of adsorption by up to 0.01 eV (0.5%), a wider cell (where the site was the same) by 0.01 eV (0.6%), and more held layers by 0.07 eV (3.3%), where the percentages are of those energies' mean size.", "series": ["Thermal ALD on Ru(0001) with CO, in which the metal's precursor changes", "Thermal ALD on Ru(0001) from RuO4, in which the co-reactant changes", "Thermal ALD from RuO4 and CO, in which the film or its face changes"], "conditions": "RuO4 at 10 Pa for 2 s, then CO at 100 Pa for 10 s, each followed by 5 s in vacuum.", "method": {"slab": "The slab was cut from the crystal at rev-vdW-DF2's lattice (a = 2.711, c = 4.276 Å), and is 6.4 Å thick, with its lowest 50% of atoms held.", "dft": "Plane-wave PAW DFT in our DFT code. Each adsorbed fragment and each step was calculated alone on a slab about 11 to 14 Å wide. Learned potentials proposed poses and paths, and rev-vdW-DF2 gave the structures and the adsorbates' harmonic vibrations. r²SCAN+rVV10, optB88-vdW and RPBE are single points on those. optB88-vdW is close kin to rev-vdW-DF2, so their agreement shows little. RPBE has no dispersion, and can leave a molecule unbound on those structures, which acts as a false barrier to its landing, so its kinetics means little for bulky precursors.", "network": "The steps were listed by rule: the loss of each ligand, the scissions of small fragments, chosen transfers of H and of ligands, and the ways to volatile products. A step outside that list may be faster. A metal complex or silane that any of our cycles doses is taken only in the pose in which it lands, even where a step makes it on the face. Some have a form that is lower by 0.2 to about 2 eV, so such a step can be far too slow. No step here joins C* to C2*, which can matter. ", "rates": "Harmonic transition-state theory, on the adsorbates' own modes less a saddle's lowest, with those under 50 cm⁻¹ raised to that, and ideal gases with their full entropy. There's no tunnelling, and equivalent paths count once. Diffusion and a molecule's landing in its adsorbed state are assumed to have no barrier. An atom joins or leaves a solid, with no barrier, as a bare adatom. On a flat face a lone one usually lies well above the solid, so the last ligand may leave more easily at a real step or island. A metal atom can also do so with one of the face's O, as at a kink, and in a further run with one halogen. Either can give etching, which may or may not be real. Where DFT's layers of a compound film's own elements, or of Al or Zn, gather into islands, atoms also pass straight between those and the solids, which can speed etching as well as growth, though a step's values are a lone adatom's. Other atoms first have to leave theirs.", "simulation": "Our own mean-field rate equations, with 15 sites a nm² and nothing fitted to measurements, ran from the clean face for up to 100 cycles. Residues can go on building up for thousands, so even a growth that isn't marked as still changing may later fall, or stop. By-products never return, one with a metal, Si or B but no C or H leaves no faster than its vapour pressure in that functional allows (where it isn't also a reactant, and the calculated solids and 100 Pa of O2 can make it up; RPBE's is often many powers of ten above the others', and can give false etching), and the face keeps its structure. In a cycle, residues stay on top and block the face, and a solid that their chemical potentials favour is only noted. The precursor was also run by itself, on the steps that all its cycles on this face share, and once more with its metal's carbides, nitrides, oxides and phosphides free to grow and one atomic layer of the film within reach. Any carbon of its own can also become graphite, with no barrier, in a third such run, and in no other. In those three its own O, and its N except on a nitride, are crowded as its other fragments are. No other solid has a surface of its own, so the model can miss the growth of an oxide that ends a real window. The cycles ended sooner only where they repeated exactly, or were very slow to integrate. Any others are marked as still changing if their deposit varied by over 5% plus 0.005 atoms a nm² in the last 30, unless they swing. A swing's mean can depend on the time steps. Bare foreign adatoms that are under 1e-20 a site name no solid, unless the face also holds islands of them, or bare carbon chains.", "crowding": "A fragment's binding weakens as in DFT's layers of it, or of one with the same two or more atoms other than H, and steeply beyond the densest, which a small cell can make too sharp for a large ligand. Any other, and NH3, is raised by the layer's spreading pressure times its van der Waals footprint, and if it's volatile by at most its binding. Any attraction in DFT's layers is left out, unless single atoms gather into islands. A gas with a calculated vapour pressure counts as volatile above 1e-4 Pa, a sharp switch that can itself start or stop the growth. Only this cycle's own layers lend their curves, so another cycle on this face may crowd the same fragment differently. A molecule that may lie on top of the layer takes almost no room, so one that evaporates slowly can pile up past a layer. A metal complex's saddle is raised as its reactants are, and any other by the mean of its two sides. There are no hydrogen bonds between unlike species, so NH3 and H2O are hindered too much. In 5678 of our rev-vdW-DF2 calculations of a fragment or a saddle in a layer of another, made after this rule was chosen, the mean rise was 0.52 eV, and 0.80 eV by this rule, whose mean error was 0.50 eV (77% of the rises' mean size). 40% of those layers were of O, CO, Cl or F, and 75% on pure metals. A full layer can jam, since a step's products need their whole size in it, which can give a false lack of growth. Growth can be very sensitive to those sizes: making one residue 7% smaller cut one cycle's a hundredfold, and giving fragments that differ only in H their own sizes, in place of one, moved some onsets by over 200 K, in several functionals alike. The model also assumes that H crowds only H, that bare metal atoms crowd only each other, that a co-reactant's own O, N, halogen, Si, B, Al or Zn species crowd only each other (but for O beside a halide or oxide precursor), and that all the rest crowd each other. In DFT's layers those groups do crowd each other. The assumption stands in for a real layer's defects and for reactions on top of it, so the groups' amounts can add up to more than a real face holds. One further run has a single group."}, "checks_against_measurements": ["This model missed our pass mark against published processes (70% of each outcome right, and temperatures within 50 K, better than guessing their median and 75% in order). So did an earlier version, whose cases guided its changes. It ran at its own doses, on flat faces, and is fitted to no case, but wasn't built blind to any. Growth counted, self-limited or not, at any temperature that the paper tried, unless one foreign solid stayed favoured. The figures are rev-vdW-DF2's. Its new cases are too few for a pass. Of 6 processes that grew the metal, it grew it in 3, but all of those are just old cases with one more dose. In 6 that grew an oxide or a nitride, it grew no metal, but nothing else either. For 7 precursors, its temperatures of decomposition were a mean 219 K from the published ones (42% of the absolute temperature; +162 K with its sign), or 120 K (23%; +40 K) if their carbon can become graphite, against 85 K for guessing their median. Many of the published ones are only upper bounds, and one is disputed. On the old cases, which are no test of the changes, it grew the metal in 19 of the 24 that did (RPBE in 4, and rev-vdW-DF2 in 2 if every adsorbate crowds every other), and wrongly in 3 of the 11 that didn't. It was off by 78 K (16%; +58 K) in 18 lowest reported temperatures of growth, against 47 K for guessing, and by 267 K (50%; +255 K) in 8 of decomposition, or 126 K (24%; +37 K) with graphite, against 86 K. Temperatures outside 50 to 650 °C count as those ends, and without graphite 9 of the 15 precursors didn't decompose below 650 °C. Most of the processes that grew the metal burn the ligands of Ru, Rh or Ir, and none confirms the model's growth from a chloride, or of a silicide or an aluminide.", "Against the tabulated enthalpies of 26 whole reactions of 12 precursors (halides, carbonyls and RuO₄), for each molecule of precursor, the mean absolute error was 1.57 eV (47% of the mean size) in rev-vdW-DF2, 1.59 (47%) in r²SCAN+rVV10, 1.94 (57%) in optB88-vdW and 1.76 (52%) in RPBE. Every one was too far uphill in every method, so the methods' spread doesn't show this error. VASP repeated three of them in all but RPBE, and was a further 0.05 to 0.36 eV uphill (2% to 13% of the error). In rev-vdW-DF2, 93 differences between them of over 0.3 eV (5.1 on average) were 15% off, and 95% had the right sign. So rev-vdW-DF2 missed our pass mark (0.5 eV and 15%). For 3 that burn two precursors' ligands, the mean absolute error was 5.53 eV (8.9% of the mean size) in rev-vdW-DF2, 4.46 (7.1%) in r²SCAN+rVV10, 5.67 (9.1%) in optB88-vdW and 4.88 (7.8%) in RPBE. So rev-vdW-DF2 missed our pass mark (the same).", "Against 15 barriers of small molecules on Ru, Rh, Ir and NiAl, derived from measurements (three are those of functionals that match molecular beams, one of them RPBE), the mean absolute error was 0.41 eV (46% of the mean size) in rev-vdW-DF2, 0.50 (55%) in r²SCAN+rVV10, 0.35 (39%) in optB88-vdW and 0.16 (18%) in RPBE. On average rev-vdW-DF2 put the 7 from the gas 0.56 eV (77%) too low, the 5 splittings on the surface 0.29 eV (31%) too low and the 3 recombinations 0.28 eV (22%) too high. In rev-vdW-DF2, 29 differences between them of over 0.2 eV (0.87 on average) were 58% off, and 86% had the right sign. So rev-vdW-DF2 missed our pass mark (0.2 eV and 25%, with differences under 50% off and 85% right in sign). RPBE met it. Trends between faces are barely tested. No measured case had a halogen, a precursor or a large ligand, or was on Mo or a silicide.", "Against 9 binding energies of H, O and small molecules on Ru, Rh and Ir, derived from measurements, the mean absolute error was 0.33 eV (29% of the mean size) in rev-vdW-DF2, 0.49 (43%) in r²SCAN+rVV10, 0.33 (29%) in optB88-vdW and 0.29 (25%) in RPBE. In rev-vdW-DF2, all of them were too strong. RPBE's error is mostly that of NH₃ and two alkanes, which it binds too weakly or not at all. In rev-vdW-DF2, 7 differences between them of over 0.2 eV (0.61 on average) were 25% off, and 100% had the right sign. So rev-vdW-DF2 missed our pass mark (0.2 eV and 25%, with differences under 50% off and 85% right in sign). Trends between faces are barely tested. No measured case had a halogen, a precursor or a large ligand, or was on Mo or a compound."], "this_network": {"fragments": 17, "steps": {"with a saddle": 13, "with no saddle on their lowest proposed path": 1, "with an estimated top": 1}, "layers": 4}, "how_steps_are_given": "Each functional's list is the reaction energy and the barrier (electronic, in eV), and log10 of the rate constant per second at 200, 300 and 400 °C. All are for the bare face, and count from reactants that lie apart, so crowding changes them. A rate is the constant times each reactant's coverage, and a landing's is for one site at its dose's pressure. The bonds and the prefactor are rev-vdW-DF2's, and the prefactor goes with the electronic barrier at 300 °C. The lists of fastest steps rank only scissions, chosen transfers and desorption, and not additions or most other reverse steps, which may be faster.", "cycle": {"simulation": "rev-vdW-DF2's at 225 °C", "outcome": "self-limited growth", "its last cycle's balance for each Ru atom, to two figures, without traces but with side reactions, which an endless supply of gas can make huge": "RuO4(g) + 4 CO(g) → Ru(s) + 4 CO2(g)", "route": "One closed route along that cycle's net flows, for one unit of Ru. Others run beside it, so its net reaction needn't be the balance.", "net": {"reaction": "RuO4(g) + 4 CO(g) → Ru(s) + 4 CO2(g)", "electronic energy, and free energy at 200, 300 and 400 °C with each gas at 1 bar, in eV": {"rev-vdW-DF2": [-9.48, -8.21, -8.0, -7.79], "r²SCAN+rVV10": [-10.17, -8.9, -8.69, -8.48], "optB88-vdW": [-9.13, -7.86, -7.65, -7.44], "RPBE": [-8.78, -7.51, -7.3, -7.09]}, "agreement": "The functionals agree on the sign at 300 °C, where they differ by up to 1.39 eV, or 18% of its mean size.", "by_other_methods": {"about": "Enthalpy at 298 K, partly from measurement. The gases and the solid's free atoms are in each method, in Gaussians, with rev-vdW-DF2's vibrations. The atoms condense by their elements' measured enthalpies of sublimation (CRC Handbook, 2000), and a compound forms from its elements in rev-vdW-DF2. It has no spin–orbit coupling, whose lowering of a heavy atom would put deposition further downhill. No rate or simulation uses it. Against the tabulated enthalpies of 12 reductions of gaseous halides and oxides by H₂, the mean absolute error was 0.46 eV (20% of the mean size) in ωB97M-V, 0.55 (23%) in ωB97M(2) and 0.35 (15%) in CCSD(T). So ωB97M-V missed our pass mark (0.5 eV and 15%). On the 26 reactions by which the slabs' methods were checked, the mean absolute error was 0.72 eV (21% of the mean size) in ωB97M-V, 0.85 (25%) in ωB97M(2) and 0.32 (9.4%) in CCSD(T). On the 3 that burn ligands, the mean absolute error was 1.68 eV (2.7% of the mean size) in ωB97M-V, 1.68 (2.7%) in ωB97M(2) and 0.32 (2.1%) in CCSD(T) (on the 1 that gave a value). No scored case had Rh or Ir.", "enthalpy_at_25_°C_eV": {"CCSD(T)": -9.43, "ωB97M-V": -11.37, "ωB97M(2)": -9.09}}}, "doses": [{"dose": "RuO4", "sum": "RuO4(g) → Ru(s) + 4 O*", "steps": [{"step": "RuO4(g) → RuO4*", "rev-vdW-DF2": [-4.7, 0.0, 3.8, 3.8, 3.7], "r²SCAN+rVV10": [-5.44, 0.0, 3.8, 3.8, 3.7], "optB88-vdW": [-4.7, 0.0, 3.8, 3.8, 3.7], "RPBE": [-2.85, 0.0, 3.8, 3.8, 3.7]}, {"step": "RuO4* → RuO3* + O*, with no saddle by assumption", "note": "Many starts of RuO4* fell apart as they relaxed on the learned potential PET-MAD, so the simulation lets it split and rejoin with no saddle, beside any path that has one. DFT didn't test that.", "reaction_energy_eV": {"rev-vdW-DF2": -1.22, "r²SCAN+rVV10": -1.35, "optB88-vdW": -1.2, "RPBE": -1.35}}, {"step": "RuO3* → RuO2* + O*", "rev-vdW-DF2": [-0.76, 0.35, 9.2, 9.8, 10.3], "r²SCAN+rVV10": [-0.84, 0.37, 9.0, 9.7, 10.1], "optB88-vdW": [-0.76, 0.34, 9.2, 9.9, 10.3], "RPBE": [-0.4, 0.48, 7.8, 8.7, 9.3], "bonds_at_the_saddle": "Ru–O 2.14 Å", "log10_prefactor": 12.9}, {"step": "RuO2* → RuO* + O*", "rev-vdW-DF2": [-0.41, 0.2, 10.8, 11.2, 11.4], "r²SCAN+rVV10": [-0.41, 0.19, 10.9, 11.3, 11.5], "optB88-vdW": [-0.41, 0.2, 10.8, 11.2, 11.5], "RPBE": [-0.72, 0.21, 10.7, 11.1, 11.4], "bonds_at_the_saddle": "Ru–O 2.40 Å", "log10_prefactor": 13.0}, {"step": "RuO* → Ru(s) + O*, as at a kink, with no saddle by assumption", "reaction_energy_eV": {"rev-vdW-DF2": -1.85, "r²SCAN+rVV10": -2.03, "optB88-vdW": -1.77, "RPBE": -1.39}}]}, {"dose": "CO", "sum": "4 CO(g) + 4 O* → 4 CO2(g)", "steps": [{"step": "CO(g) → CO*", "times": "4", "rev-vdW-DF2": [-2.03, 0.0, 5.2, 5.1, 5.1], "r²SCAN+rVV10": [-2.22, 0.0, 5.2, 5.1, 5.1], "optB88-vdW": [-1.99, 0.0, 5.2, 5.1, 5.1], "RPBE": [-1.65, 0.0, 5.2, 5.1, 5.1]}, {"step": "CO* + O* → CO2*", "times": "4", "rev-vdW-DF2": [1.39, 1.67, -4.9, -1.8, 0.4], "r²SCAN+rVV10": [1.45, 1.85, -6.7, -3.3, -0.9], "optB88-vdW": [1.46, 1.68, -5.0, -1.9, 0.3], "RPBE": [1.5, 1.68, -4.9, -1.8, 0.3], "bonds_at_the_saddle": "O–C 1.69 Å", "log10_prefactor": 12.9}, {"step": "CO2* → CO2(g)", "times": "4", "rev-vdW-DF2": [0.5, 0.5, 10.9, 11.8, 12.4], "r²SCAN+rVV10": [0.74, 0.74, 8.3, 9.7, 10.6], "optB88-vdW": [0.45, 0.45, 11.4, 12.2, 12.8], "RPBE": [-0.37, 0.0, 13.0, 13.1, 13.1], "log10_prefactor": 16.2}]}]}, "competing_reactions": {"fastest_steps_of_each_reactant_and_ligand": {"RuO4*": [{"step": "RuO4* → RuO3* + O*, with no saddle by assumption", "values": "as above"}, {"step": "RuO4* → RuO3* + O*", "note": "In DFT further bonds parted beyond its top.", "rev-vdW-DF2": [-1.22, 0.13, 10.3, 10.6, 10.7], "r²SCAN+rVV10": [-1.35, 0.08, 10.8, 11.0, 11.1], "optB88-vdW": [-1.2, 0.14, 10.1, 10.4, 10.6], "RPBE": [-1.35, 0.22, 9.3, 9.7, 10.0], "bonds_at_the_saddle": "Ru–O 2.11 Å", "log10_prefactor": 11.7}, {"step": "RuO4* → RuO4(g)", "rev-vdW-DF2": [4.7, 4.7, -33.4, -24.8, -18.8], "r²SCAN+rVV10": [5.44, 5.44, -41.3, -31.3, -24.3], "optB88-vdW": [4.7, 4.7, -33.4, -24.8, -18.8], "RPBE": [2.85, 2.85, -13.8, -8.6, -5.0], "log10_prefactor": 16.5}], "CO*": [{"step": "CO* → CO(g)", "rev-vdW-DF2": [2.03, 2.03, -5.3, -1.7, 0.8], "r²SCAN+rVV10": [2.22, 2.22, -7.3, -3.4, -0.6], "optB88-vdW": [1.99, 1.99, -4.8, -1.3, 1.1], "RPBE": [1.65, 1.65, -1.2, 1.7, 3.7], "log10_prefactor": 16.2}, {"step": "CO* → C* + O*", "rev-vdW-DF2": [-0.25, 2.03, -8.7, -5.1, -2.5], "r²SCAN+rVV10": [-0.44, 2.07, -9.1, -5.4, -2.8], "optB88-vdW": [-0.18, 2.13, -9.8, -5.9, -3.2], "RPBE": [0.21, 2.42, -12.9, -8.5, -5.4], "bonds_at_the_saddle": "C–O 1.77 Å", "log10_prefactor": 12.8}]}, "the_precursor_alone": {"about": "One dose and purge of the precursor on the clean face at 400 °C, in rev-vdW-DF2's simulation.", "gases_given_off_less_taken_up_per_nm2": {"RuO4(g)": -3.5, "RuO3(g)": 0.018}, "left_on_each_nm2": {"O*": 14}, "one_of_its_routes": "RuO4(g) → Ru(s) + 4 O*", "steps": [{"step": "RuO4(g) → RuO4*", "values": "as above"}, {"step": "RuO4* → RuO3* + O*, with no saddle by assumption", "values": "as above"}, {"step": "RuO3* → RuO2* + O*", "values": "as above"}, {"step": "RuO2* → RuO* + O*", "values": "as above"}, {"step": "RuO* → Ru(s) + O*, as at a kink, with no saddle by assumption", "values": "as above"}]}, "by_thermodynamics": {"about": "Each reactant's most favourable overall reaction by itself or with the film, whatever its rate, among the calculated solids and this network's gases, by rev-vdW-DF2's free energy at 300 °C.", "RuO4": {"reaction": "Ru(s) + RuO4(g) → 2 RuO2(s)", "electronic energy, and free energy at 200, 300 and 400 °C with each gas at 1 bar, in eV": {"rev-vdW-DF2": [-3.74, -2.61, -2.39, -2.17], "r²SCAN+rVV10": [-4.71, -3.58, -3.36, -3.14], "optB88-vdW": [-4.13, -3.0, -2.77, -2.55], "RPBE": [-1.54, -0.41, -0.18, 0.04]}, "agreement": "The functionals agree on the sign at 300 °C, where they differ by up to 3.18 eV, or 146% of its mean size."}, "CO": {"reaction": "CO(g) → 1/2 C(s) + 1/2 CO2(g)", "electronic energy, and free energy at 200, 300 and 400 °C with each gas at 1 bar, in eV": {"rev-vdW-DF2": [-1.27, -0.76, -0.67, -0.58], "r²SCAN+rVV10": [-1.33, -0.83, -0.73, -0.64], "optB88-vdW": [-1.21, -0.71, -0.62, -0.53], "RPBE": [-1.07, -0.57, -0.47, -0.38]}, "agreement": "The functionals agree on the sign at 300 °C, where they differ by up to 0.26 eV, or 42% of its mean size."}}, "decomposition_in_the_gas": {"method": "Single points in Gaussian bases in our DFT code, on PBE0-D3(BJ) structures, for the single steps that a search with the learned potential OrbMol-v2 found likeliest. Saddles have transition-state theory's rates, and bonds that break without one a ceiling, from rejoining at every collision. The rates are for 10 Pa of the vapour in 100 Pa of N2, and are forward ones alone, so less is lost where the products rejoin. Surfaces, chains and routes of several steps aren't counted, and can be far faster. Against 5 measured rates of silanes' and aluminium alkyls' eliminations at high pressure, the rates were off by a mean factor of 18.1 in ωB97M-V, 19.8 in PBE0-D3(BJ) and 86.0 in r²SCAN-D4. As free-energy barriers, in ωB97M-V, 8 differences between them of over 0.2 eV (0.68 on average) were 29% off, and 100% had the right sign. So ωB97M-V missed our pass mark (tenfold, with differences under 50% off and 85% right in sign). No transition metal's rate was checked, nor the slowing at low pressure. These rates aren't in the simulation.", "RuO4": {"fastest_at_400_°C": "RuO4 → RuO3 + O", "doubts": ["Some of these results are doubtful; see the notes after them."], "log10 of a ceiling on the calculated channels' forward rate per second at 200, 300 and 400 °C": {"ωB97M-V": [-20.2, -14.3, -10.3], "PBE0-D3(BJ)": [-25.2, -18.4, -13.7], "r²SCAN-D4": [-33.4, -25.1, -19.3], "ωB97M(2)": [-27.5, -20.3, -15.3], "CCSD(T)": [-25.0, -18.2, -13.6]}, "notes_on_the_results": {"doubts": ["The total lacks RuO4 → RuO2 + O2, which has no rate but may be faster."]}}, "CO": {"fastest_at_400_°C": "CO → C + O", "log10 of a ceiling on the calculated channels' forward rate per second at 200, 300 and 400 °C": {"ωB97M-V": [-111.6, -90.9, -76.4], "PBE0-D3(BJ)": [-109.4, -89.1, -74.9], "r²SCAN-D4": [-109.3, -89.1, -74.8], "ωB97M(2)": [-111.2, -90.6, -76.1], "CCSD(T)": [-109.4, -89.2, -74.9]}}}}, "simulated_growth": {"about": "Simulated every 25 °C. Growth is the metal's atoms a nm² in the last cycle, and counts from 0.15. It's unlimited, as in chemical vapour deposition, if it's over 30 or if a dose of the precursor by itself still deposits over a quarter as much after 200 to 1,900 s of it, on the shared steps, which lack any traps or routes that this cycle's add. That deposit may then still be changing, by tenfold or more. What one reactant deposits otherwise is named at about that share, and etching is a net loss of the metal. Such rates assume an endless supply of gas. Self-limited growth needn't be saturated, since the cycle may clear the residues that stop a reactant by itself. A window is where growth is self-limited, the metal's share of the deposit is within 9 at.% of the film's, the precursor doesn't go on depositing with its residues, and no foreign solid is named. One is named only if it's favoured at the end of every dose (in unlimited growth, of the precursor's), among the elements and the incomplete set of compounds, nearly all binary, that were calculated. The face also has to hold over one atom a nm² of each of its foreign elements, even if only in whole ligands, so a solid may be favoured within a window too. Of several, the one that gains most for each of its atoms is named, though another may be more stable. Where the cycles swing, and no solid passes that test in all of them, one that passes it in over half of them is named. All four functionals put every checked deposition from a halide, a carbonyl or RuO4 too far uphill, by about half of its enthalpy's mean size, so a lack of growth, or etching, may be false even where they agree.", "doubt": "RuO3 leaves as fast as its vapour pressure in the model allows at 425 to 650 °C in rev-vdW-DF2; 625 to 650 °C in r²SCAN+rVV10; 450 to 650 °C in optB88-vdW. That rate is an upper bound, and the pressure can be several powers of ten off, so any etching, onset or end of growth there is unsure. At 50 to 75 °C in r²SCAN+rVV10 the cycles don't settle, but swing, and their mean is given. Such swings need the model's uniform layer, and may not be real.", "rev-vdW-DF2": {"outcomes": {"50 to 650 °C": "self-limited growth"}, "°C": [100, 150, 200, 250, 300, 350, 400], "Ru in a cycle": [3.8, 3.6, 3.8, 3.8, 3.6, 3.5, 3.5], "Ru from the precursor alone": [0.013, 0, 0, 0, 0, 0, 0]}, "r²SCAN+rVV10": {"outcomes": {"50 to 600 °C": "self-limited growth", "625 °C": "self-limited growth; the precursor by itself deposits more if its residues can form RuO2", "650 °C": "unlimited growth, with solid RuO2 favoured; the precursor by itself deposits more if its residues can form RuO2"}, "°C": [100, 150, 200, 250, 300, 350, 400], "Ru in a cycle": [4.0, 3.6, 3.5, 3.6, 3.6, 3.9, 3.9], "Ru from the precursor alone": [0, 0.0074, 0.016, 0.0093, 0, 0, 0], "where_the_layer_swings_from_cycle_to_cycle_so_that_the_last_ones'_mean_is_given": "50 to 75 °C"}, "optB88-vdW": {"outcomes": {"50 to 650 °C": "self-limited growth"}, "°C": [100, 150, 200, 250, 300, 350, 400], "Ru in a cycle": [3.8, 3.6, 3.6, 3.6, 3.5, 3.5, 3.5], "Ru from the precursor alone": [0.0052, 0, 0, 0, 0, 0, 0]}, "RPBE": {"outcomes": {"50 to 400 °C": "self-limited growth", "425 to 650 °C": "etching"}, "°C": [100, 150, 200, 250, 300, 350, 400], "Ru in a cycle": [2.5, 2.9, 2.8, 2.8, 2.7, 2.4, 0.84], "Ru from the precursor alone": [0, 0, 0, 0, 0, -0.19, -1.5]}, "rev-vdW-DF2, if every adsorbate crowds every other": {"50 to 650 °C": "self-limited growth"}}, "one_simulated_cycle": {"about": "Cycle 3 of rev-vdW-DF2's simulation at 225 °C, on each nm². Only the largest amounts are given.", "doses": [{"dose": "RuO4", "gases_given_off_less_taken_up": {"CO(g)": 7.7, "RuO4(g)": -3.9, "CO2(g)": 1.6}, "left_after_its_purge": {"O*": 14}}, {"dose": "CO", "gases_given_off_less_taken_up": {"CO(g)": -23, "CO2(g)": 14}, "left_after_its_purge": {"CO*": 9.3}}]}, "simulated_window_up_to_400_°C": {"rev-vdW-DF2": "50 to 400 °C", "r²SCAN+rVV10": "50 to 400 °C", "optB88-vdW": "50 to 400 °C", "RPBE": "50 to 400 °C", "agreement": "All have one, and share 50 to 400 °C.", "rev-vdW-DF2, if every adsorbate crowds every other": "50 to 400 °C", "caveat": "Within rev-vdW-DF2's window, a long dose of the precursor by itself favours solid RuO2. It might go on decomposing on that solid, which the model can't show, so a real window may end far lower.", "solids_within_a_cycle": "At 225 °C rev-vdW-DF2 favours solid RuO2 after RuO4, by 0.16 eV an atom. The model keeps such atoms on top, for another dose to remove, so a real film may be less pure, or that solid."}}